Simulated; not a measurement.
{"material": "amorphous Si₅₁B₂₅Zr₂₄ oxynitride with 24% N", "family": "silicate glasses and oxynitrides", "design": {"base": "Si", "second": "B", "second_percent": 25, "third": "Zr", "third_percent": 24, "fourth": null, "fourth_percent": 0, "nitrogen": 24}, "nominal_atomic_percent": {"B": 9.35, "N": 15.03, "O": 47.58, "Si": 19.07, "Zr": 8.97}, "method": "One cell of this glass, which learned potentials quenched from the melt and DFT then relaxed. One cell's values scatter about the glass's. Springs kept the hot anions from pairing. So fast a quench leaves more disorder than a real glass has, and the composition may really crystallise or unmix. VASP then calculated the cells in r²SCAN+rVV10 at one k-point, without spin. A cell counts as relaxed if no force is over 0.15 eV/Å. A learned potential proposes how the ions follow a strain or a field, and directions in which it slides are pinned. That can leave one cell's modulus a fifth too high. The moduli are Voigt's averages, an upper bound. Neighbours are counted within 1.32 times the cation's usual distance to its three nearest anions, and their means are over the cations. The mean bond length averages each kind of bond's median. The formation energy is from the elements' crystals and molecules, whose runs had their own cutoff and k-meshes, with no correction. The electrons' responses are plain r²SCAN's. The spectrum is of independent electrons on a finer mesh, with the empty bands raised by HSE06's shift. Tauc's line is fitted where α is 30,000 to 200,000 per cm, and no gap is given where it ends well below the cells' lowest transitions. The index is at 633 nm, from ε∞ in a finite field, with that spectrum's dispersion.", "check_against_measurements": {"summary": "Against measurements on dense films and bulk glasses of oxides and oxynitrides, this method's mean error, and its root-mean-square error in a change, were: density 1% low and 5% (45 cases); Young's modulus 18% low and 21% (29 cases); index 1% high and 3% (34 cases); dielectric constant κ 3% low and 37% (76 cases); Tauc gap 13% low and 23% (31 cases, and 1 with no value). Over amorphous materials of all sorts, they were 1% high and 2% for 50 bond lengths, and 1% high and 13% for 53 coordination numbers. No formation energy or thermal conductivity was compared.", "properties": {"density": {"bar": "met", "least_change_taken_as_resolved": "12%"}, "Young's modulus": {"bar": "missed, with an error in a change of 21% (23% among films), against a bar of 11% and 64% for predicting no change", "least_change_taken_as_resolved": "26%"}, "refractive index": {"bar": "missed, with an error in a change of 4.1% among films, against a bar of 3.5% and 19% for predicting no change", "least_change_taken_as_resolved": "7%"}, "dielectric constant κ": {"bar": "missed, with an error in a change of 37% (45% among films), against a bar of 15% and 90% for predicting no change", "least_change_taken_as_resolved": "57%"}, "Tauc gap": {"bar": "missed, with an error in a change of 23%, against a bar of 9% and 39% for predicting no change", "least_change_taken_as_resolved": "26%"}, "mean bond length": {"bar": "missed, with an error in a change of 2.7% among films, against a bar of 2% and 22% for predicting no change", "least_change_taken_as_resolved": "4%"}, "mean coordination number": {"bar": "missed, with an error in a change of 13% (15% among films), against a bar of 10% and 69% for predicting no change", "least_change_taken_as_resolved": "17%"}}}, "caution": "Some of these results are doubtful; see the notes after them.", "atoms_in_the_cell": {"B": 9, "N": 15, "O": 47, "Si": 19, "Zr": 9}, "density_g_per_cm3": 3.119, "youngs_modulus_gpa": 98.834, "mean_coordination": 4.216, "mean_bond_length_angstrom": 1.77, "formation_energy_ev_per_atom": -2.549, "static_dielectric_constant": 8.27, "refractive_index": 1.785, "tauc_gap_ev": 3.984, "bulk_modulus_gpa": 71.178, "shear_modulus_gpa": 38.954, "electronic_dielectric_constant": 3.106, "hse06_gap_between_levels_at_gamma_ev": 4.602, "failures": [], "structure_from_the_learned_potential": {"cubic_cell_side_angstrom": 10.87, "positions_angstrom": {"B": [[6.551, 3.487, 1.689], [6.067, 7.831, 5.202], [8.68, 7.259, 10.797], [6.583, 5.516, 5.909], [7.4, 4.116, 3.89], [10.535, 6.642, 3.653], [9.67, 6.252, 5.982], [3.39, 5.26, 8.718], [1.053, 10.84, 10.023]], "N": [[7.942, 2.997, 4.564], [7.637, 8.065, 0.511], [9.419, 1.949, 0.135], [7.21, 1.059, 9.615], [6.893, 4.551, 7.005], [6.672, 2.414, 0.751], [7.589, 4.32, 2.35], [6.637, 5.148, 4.517], [2.37, 5.008, 9.471], [6.276, 6.896, 6.268], [0.667, 7.623, 7.793], [9.014, 6.918, 7.101], [0.68, 6.846, 2.647], [0.718, 3.1, 10.318], [10.557, 6.976, 5.093]], "O": [[5.311, 3.866, 2.161], [5.544, 6.478, 1.044], [2.25, 5.243, 1.275], [3.3, 2.937, 0.15], [9.834, 9.046, 1.353], [5.068, 8.88, 0.029], [0.804, 9.421, 9.94], [3.074, 8.446, 8.905], [4.736, 2.99, 6.772], [10.715, 9.555, 6.083], [1.443, 0.79, 6.856], [5.873, 10.539, 3.152], [0.074, 0.694, 9.17], [3.409, 5.311, 3.372], [1.197, 7.251, 10.568], [9.701, 1.666, 5.726], [8.545, 10.259, 7.772], [10.307, 4.197, 1.545], [9.731, 1.444, 2.991], [5.455, 7.585, 4.038], [2.652, 2.582, 8.397], [4.925, 1.153, 5.006], [6.617, 1.168, 7.063], [6.128, 9.735, 8.315], [3.6, 9.998, 4.141], [10.446, 5.427, 9.092], [7.89, 8.955, 3.072], [2.377, 0.165, 9.327], [4.039, 0.533, 7.443], [5.618, 3.322, 9.218], [4.682, 0.908, 10.162], [6.64, 9.103, 5.414], [3.043, 7.762, 2.664], [3.891, 1.43, 2.644], [1.494, 2.823, 2.679], [6.345, 7.12, 9.332], [2.01, 8.27, 5.225], [9.164, 7.632, 9.552], [1.0, 0.265, 0.565], [8.004, 0.241, 4.572], [1.334, 9.672, 2.967], [7.868, 10.783, 1.157], [9.676, 4.889, 5.955], [9.331, 6.047, 3.261], [9.593, 2.499, 8.187], [9.181, 6.117, 0.559], [4.434, 5.31, 7.965]], "Si": [[5.845, 2.007, 10.153], [5.095, 1.446, 6.535], [10.094, 6.818, 8.392], [5.497, 4.028, 7.765], [8.835, 1.594, 4.301], [1.537, 8.127, 9.183], [8.243, 9.267, 1.528], [6.064, 7.601, 0.016], [7.066, 9.939, 4.048], [4.502, 0.375, 3.65], [9.047, 5.122, 1.96], [2.277, 6.257, 2.565], [2.318, 3.308, 9.802], [2.492, 8.906, 3.791], [7.196, 0.143, 8.227], [7.929, 1.282, 0.287], [2.549, 1.05, 7.947], [10.305, 2.197, 9.626], [0.589, 8.121, 6.035]], "Zr": [[10.359, 0.316, 7.068], [0.136, 1.965, 1.576], [7.281, 7.906, 7.757], [8.612, 3.416, 6.572], [3.282, 3.288, 2.093], [0.826, 8.84, 1.256], [4.364, 9.949, 9.438], [5.397, 5.898, 2.962], [0.513, 5.254, 0.035]]}}, "structure_relaxed_by_dft": {"cubic_cell_side_angstrom": 10.872, "positions_angstrom": {"B": [[6.557, 3.485, 1.698], [6.055, 7.839, 5.229], [8.68, 7.254, 10.805], [6.584, 5.529, 5.917], [7.408, 4.13, 3.906], [10.535, 6.632, 3.658], [9.662, 6.254, 5.968], [3.383, 5.279, 8.705], [1.061, 10.835, 10.012]], "N": [[7.942, 3.006, 4.581], [7.633, 8.058, 0.52], [9.427, 1.95, 0.136], [7.214, 1.076, 9.612], [6.896, 4.558, 7.012], [6.673, 2.421, 0.749], [7.603, 4.3, 2.359], [6.644, 5.171, 4.519], [2.37, 5.016, 9.466], [6.28, 6.905, 6.287], [0.664, 7.601, 7.792], [9.012, 6.902, 7.099], [0.666, 6.803, 2.642], [0.738, 3.091, 10.334], [10.555, 6.984, 5.09]], "O": [[5.319, 3.868, 2.191], [5.519, 6.487, 1.057], [2.279, 5.258, 1.26], [3.335, 2.961, 0.136], [9.835, 9.02, 1.331], [5.062, 8.9, 0.045], [0.802, 9.417, 9.918], [3.081, 8.431, 8.911], [4.744, 2.997, 6.755], [10.724, 9.554, 6.107], [1.447, 0.796, 6.851], [5.873, 10.518, 3.147], [0.081, 0.694, 9.176], [3.392, 5.318, 3.39], [1.197, 7.247, 10.568], [9.716, 1.67, 5.721], [8.557, 10.27, 7.78], [10.316, 4.185, 1.554], [9.727, 1.452, 2.994], [5.424, 7.592, 4.069], [2.658, 2.589, 8.397], [4.932, 1.151, 4.986], [6.619, 1.164, 7.056], [6.135, 9.743, 8.325], [3.574, 10.022, 4.116], [10.441, 5.417, 9.116], [7.913, 8.963, 3.087], [2.385, 0.159, 9.314], [4.051, 0.538, 7.431], [5.61, 3.326, 9.213], [4.685, 0.901, 10.151], [6.641, 9.113, 5.426], [3.02, 7.775, 2.656], [3.916, 1.429, 2.606], [1.514, 2.818, 2.67], [6.336, 7.128, 9.346], [2.017, 8.262, 5.23], [9.146, 7.617, 9.546], [1.016, 0.242, 0.564], [7.992, 0.255, 4.582], [1.287, 9.663, 2.985], [7.877, 10.782, 1.158], [9.674, 4.888, 5.929], [9.321, 6.044, 3.27], [9.61, 2.492, 8.186], [9.191, 6.117, 0.571], [4.42, 5.304, 7.941]], "Si": [[5.839, 2.014, 10.158], [5.103, 1.451, 6.515], [10.084, 6.798, 8.391], [5.497, 4.035, 7.761], [8.833, 1.603, 4.309], [1.537, 8.114, 9.174], [8.245, 9.262, 1.532], [6.054, 7.607, 0.028], [7.071, 9.94, 4.058], [4.507, 0.374, 3.627], [9.051, 5.112, 1.968], [2.268, 6.257, 2.565], [2.331, 3.324, 9.801], [2.472, 8.915, 3.796], [7.202, 0.149, 8.229], [7.933, 1.284, 0.286], [2.561, 1.057, 7.94], [10.316, 2.203, 9.631], [0.59, 8.113, 6.042]], "Zr": [[10.368, 0.327, 7.072], [0.14, 1.966, 1.583], [7.294, 7.913, 7.769], [8.619, 3.429, 6.586], [3.302, 3.298, 2.081], [0.828, 8.866, 1.24], [4.37, 9.948, 9.429], [5.375, 5.922, 2.981], [0.515, 5.26, 0.054]]}}, "notes_on_the_results": {"known_limit": "Over the 6 cells of amorphous Si₅₁B₂₅Zr₂₄ oxynitride with 24% N, 8 of the 55 B atoms have only two neighbours. The learned potential's fast quench often leaves such atoms, so boron's coordination here, and the properties that depend on it, needn't be a real glass's."}, "run_times": ["melt and quench on the learned potential PET-MAD-S 1.6 (with VASP's single points, to correct its pressure), 6 runs (96 to 99 atoms): 6,228 to 9,549 s each on 4 vCPUs (AMD EPYC).", "r²SCAN+rVV10 relaxation in VASP, 6 runs (96 to 99 atoms): 346 to 717 s each on 16 vCPUs (AMD EPYC).", "r²SCAN response to a field in VASP, 4 runs (96 to 99 atoms): 1,325 to 2,323 s each on 16 vCPUs (AMD EPYC).", "r²SCAN response to a field in VASP (again, by damped steps, as the Born charges had missed their sum rule), 2 runs (99 atoms): 1,783 to 3,508 s each on 16 vCPUs (AMD EPYC, Intel Xeon).", "r²SCAN+rVV10 force constants in VASP, 4 runs (96 to 99 atoms): 413 to 783 s each on 16 vCPUs (AMD EPYC).", "r²SCAN+rVV10 elastic constants in VASP, 6 runs (96 to 99 atoms): 579 to 1,729 s each on 16 vCPUs (AMD EPYC, Intel Xeon).", "HSE06 levels in VASP, 4 runs (96 to 99 atoms): 120 to 224 s each on 16 vCPUs (AMD EPYC, Intel Xeon).", "r²SCAN optical spectrum in VASP, 4 runs (96 to 99 atoms): 432 to 1,303 s each on 16 vCPUs (AMD EPYC)."]}